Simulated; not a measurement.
{"material": "amorphous SiO₂/largely crystalline HfO₂ with an oxide layer of 75% P and 25% La", "family": "dipole layers between amorphous silica and largely crystalline hafnia", "design": {"dopant": "La", "codopant": "P", "share": 75}, "added_cations_1e14_per_cm2": {"La": 1.81, "P": 5.44}, "method": "Learned potentials made this structure. NEP89 quenched the two films, and PET-MAD relaxed them, and then, with every mass set to 25 u, melted the middle of the stack at 5000 K, held it at 3200 K for 4.5 ps, cooled it to 1400 K in 9 ps and then to 100 K, and relaxed it. r²SCAN at 500 eV (PAW, Γ point, dipole correction) then relaxed it for up to 12 steps, towards 0.12 eV/Å. Atoms tagged 0 stayed where the potentials put them, and those tagged 2 moved as one body. The undoped stacks' and crystalline oxides' values were calculated beforehand in the DFT code, with the same PAW files. A threshold shift is the vacuum step of a blank, which is the same stack with a layer of HfO₂, less this stack's. In trials with P alone, no chain of bonds joined the silica to the hafnia in 3 of 16 cells. The shift of such a cell is that of two separate faces with the oxide between them, and not of a bonded gate stack.", "check_against_measurements": "This method missed its check: for six elements, differences between mean shifts were 0.32 V off, where 0.25 was allowed and predicting no change gives 0.44. That supports a large change's direction, and not its size. The other quantities are unchecked. No measured shift was compared for P.", "limits": "There is no silicon channel, gate metal or fixed charge, and the layer was put at the interface by hand. The potentials have no explicit long-range electrostatics. PET-MAD's energies favour large dipoles more than r²SCAN's do, so it probably exaggerates differences between layers. The slab's free faces can set its gap. The melt's height is fixed by an assumed volume for each oxide, which the added thickness mostly repeats.", "note": "This is one small glass. Its step scatters from glass to glass by 0.6 to 1.2 V, depending on the layer, so only the mean of many is a prediction. A state's shares are as the DFT code divides it among the atoms, and another division would give other shares.", "zero_of_the_shifts": "The blank only adds HfO₂ to HfO₂, which should shift nothing, yet its vacuum step lies 0.26 ± 0.05 V from that of the stack with no layer, for an unknown cause. So the zero of these shifts is unsure by about that much, and those from the blank were mostly more negative than the measured ones.", "threshold_shift_of_all_cells_V": {"mean": -0.51, "standard_error": 0.103, "cells": 127, "mean_from_the_stack_with_no_layer": -0.246}, "r2SCAN": {"vacuum_step_hafnia_less_silica_eV": 0.617, "slab_gap_eV": 3.692, "highest_filled_state_shares": {"O": 0.96, "Si": 0.0, "Hf": 0.04, "P": 0.0, "La": 0.0}, "lowest_empty_state_shares": {"O": 0.71, "Si": 0.26, "Hf": 0.0, "P": 0.0, "La": 0.03}, "threshold_shift_V": -2.013, "largest_force_left_eV_per_angstrom": 0.099, "dopants": {"La": {"effective_coordination_number": 4.99, "oxygen_bond_angstrom": 2.362, "share_of_its_oxygens_on_Si": 0.33, "share_of_its_oxygens_on_Hf": 0.25}, "P": {"effective_coordination_number": 3.87, "oxygen_bond_angstrom": 1.535, "share_of_its_oxygens_on_Si": 0.09, "share_of_its_oxygens_on_Hf": 0.55}}, "Si_O_Si_bridges": 46, "oxygens_on_one_Si": 4, "O_O_bonds": 0}, "structure_from_the_learned_potentials": {"cell_angstrom": [10.5, 10.5, 30.0], "elements": "O O Si O Si O O O O O Si Si O O O O O O O Si O O Si O O O O O Si O O O O Si O Si O Si O O Si O O O Si O O O Si O Si Si Si Si Si O O O O O O O O O Si Si Si Si O Si O Si O O O Hf O O O O O O O Hf Hf O O O O O Hf Hf O O O O O O Hf Hf O O Hf O Hf O O Hf Hf O Hf Hf O O Hf O Hf O O Hf O O O O O O Hf O Hf O O Hf O O O Hf O Hf Hf O O Hf Hf O O O P O P P O O O O O P O La P P O O O O O O O La O O", "tags": "11101100100001111100010011001010101110101001101101000000001100000111111121221212111222211121221111211111122112211222122221212222112211121122211211111111111111111111111111", "positions_angstrom": [[1.866, 3.475, 11.798], [10.238, 4.695, 9.488], [2.504, 0.24, 9.338], [2.556, 7.418, 8.659], [1.75, 1.893, 11.667], [7.146, 1.308, 12.843], [2.048, 0.667, 7.832], [3.734, 3.728, 5.898], [1.431, 9.585, 9.846], [0.396, 8.59, 7.614], [4.088, 7.032, 8.309], [5.14, 9.681, 6.78], [4.251, 5.845, 7.221], [2.603, 1.31, 12.972], [5.754, 6.683, 16.466], [7.814, 3.911, 12.516], [0.108, 7.386, 9.836], [0.892, 5.768, 11.589], [7.866, 5.01, 7.51], [4.957, 4.532, 6.583], [5.914, 10.472, 7.981], [8.153, 0.053, 9.362], [1.022, 4.642, 8.472], [4.654, 8.32, 7.519], [6.276, 1.674, 10.41], [6.272, 8.936, 10.112], [7.579, 8.41, 7.81], [7.849, 2.363, 8.249], [8.351, 2.353, 12.576], [9.134, 9.117, 5.738], [0.44, 1.035, 11.771], [1.551, 3.405, 7.56], [7.135, 4.29, 9.906], [1.189, 8.236, 8.963], [5.038, 10.472, 11.974], [10.188, 5.979, 10.531], [4.364, 8.009, 11.589], [7.139, 3.821, 8.329], [3.574, 5.506, 11.702], [9.204, 5.132, 5.366], [2.182, 4.905, 11.158], [6.347, 9.361, 5.704], [3.873, 10.435, 6.107], [2.262, 4.88, 9.52], [4.884, 9.355, 10.829], [7.524, 7.031, 5.623], [6.157, 5.873, 11.815], [2.518, 1.54, 10.265], [2.306, 0.413, 6.248], [3.879, 9.928, 9.676], [7.704, 5.474, 5.961], [7.001, 9.549, 8.804], [0.225, 5.644, 5.754], [2.143, 3.384, 6.018], [7.676, 8.526, 6.185], [5.615, 3.677, 7.8], [6.231, 4.824, 5.554], [2.024, 1.841, 5.515], [4.899, 6.513, 9.59], [8.757, 2.118, 10.982], [0.423, 7.21, 5.298], [0.58, 5.734, 7.348], [1.295, 9.807, 5.583], [1.266, 4.502, 5.19], [0.193, 8.676, 6.023], [4.772, 6.47, 11.203], [7.455, 4.995, 11.329], [7.804, 1.593, 9.753], [8.717, 6.01, 11.173], [5.797, 1.4, 11.957], [4.835, 2.508, 12.664], [3.678, 2.193, 13.818], [9.204, 6.9, 22.976], [5.597, 0.546, 16.977], [7.455, 9.653, 24.749], [5.707, 8.364, 24.37], [3.762, 0.695, 21.226], [2.209, 4.38, 22.786], [0.391, 0.954, 21.068], [3.959, 1.97, 24.808], [7.507, 5.912, 21.239], [5.574, 10.11, 19.773], [2.998, 8.884, 19.499], [9.211, 3.122, 24.374], [0.456, 0.536, 23.275], [5.713, 4.372, 22.789], [0.46, 1.97, 24.803], [0.476, 6.06, 21.138], [3.186, 4.995, 16.854], [0.951, 5.449, 14.613], [9.205, 8.365, 24.368], [9.446, 7.609, 20.955], [3.952, 9.654, 24.744], [7.456, 7.213, 24.796], [9.264, 2.133, 13.958], [6.35, 2.624, 15.505], [1.587, 3.355, 18.147], [7.671, 8.388, 20.7], [7.456, 5.781, 23.27], [4.364, 9.767, 18.123], [0.61, 8.688, 20.663], [4.314, 1.235, 14.991], [5.733, 8.369, 20.854], [2.588, 5.211, 19.736], [0.598, 4.941, 19.193], [3.954, 7.215, 24.796], [3.956, 4.41, 24.741], [2.039, 0.075, 20.111], [9.874, 7.217, 17.521], [0.452, 9.656, 24.74], [3.955, 5.784, 23.27], [7.825, 4.701, 19.838], [7.486, 0.664, 21.256], [7.461, 1.968, 24.811], [3.957, 0.536, 23.282], [0.458, 4.411, 24.737], [3.48, 3.79, 18.565], [5.71, 9.623, 22.791], [2.207, 6.903, 22.972], [5.711, 3.119, 24.376], [2.209, 1.651, 22.987], [3.633, 8.666, 16.538], [5.706, 6.897, 22.979], [9.245, 6.243, 19.286], [2.204, 9.626, 22.786], [9.209, 4.376, 22.786], [2.21, 3.122, 24.372], [5.71, 1.647, 22.994], [2.202, 7.221, 20.437], [4.448, 2.802, 16.978], [9.207, 1.651, 22.99], [7.458, 0.534, 23.283], [7.247, 2.874, 20.316], [4.686, 2.998, 19.866], [8.889, 0.806, 18.788], [2.206, 8.367, 24.365], [1.069, 6.986, 18.652], [5.606, 1.488, 20.683], [0.456, 5.786, 23.264], [7.461, 4.409, 24.744], [9.201, 9.626, 22.789], [9.065, 1.744, 20.589], [1.508, 4.172, 16.126], [0.457, 7.215, 24.792], [0.144, 0.079, 14.477], [3.144, 3.54, 14.503], [10.202, 1.399, 15.013], [1.553, 7.656, 15.638], [3.095, 8.094, 15.232], [0.479, 6.897, 14.696], [9.651, 3.625, 19.858], [0.805, 0.486, 18.31], [7.824, 7.431, 17.571], [6.524, 5.429, 18.454], [2.932, 9.164, 14.176], [5.276, 1.788, 16.15], [9.723, 9.278, 17.474], [1.256, 9.58, 12.686], [6.44, 6.855, 17.795], [9.914, 0.249, 17.792], [4.117, 7.124, 21.132], [9.697, 7.053, 15.495], [5.594, 7.783, 18.726], [0.355, 7.592, 13.373], [0.046, 5.157, 17.185], [3.759, 6.862, 14.677], [0.774, 2.417, 15.341], [4.947, 4.903, 15.32], [9.508, 1.098, 16.428], [3.27, 0.767, 18.649]]}, "structure_after_r2SCAN": {"cell_angstrom": [10.5, 10.5, 30.0], "elements": "O O Si O Si O O O O O Si Si O O O O O O O Si O O Si O O O O O Si O O O O Si O Si O Si O O Si O O O Si O O O Si O Si Si Si Si Si O O O O O O O O O Si Si Si Si O Si O Si O O O Hf O O O O O O O Hf Hf O O O O O Hf Hf O O O O O O Hf Hf O O Hf O Hf O O Hf Hf O Hf Hf O O Hf O Hf O O Hf O O O O O O Hf O Hf O O Hf O O O Hf O Hf Hf O O Hf Hf O O O P O P P O O O O O P O La P P O O O O O O O La O O", "tags": "11101100100001111100010011001010101110101001101101000000001100000111111121221212111222211121221111211111122112211222122221212222112211121122211211111111111111111111111111", "positions_angstrom": [[1.846, 3.494, 11.709], [10.236, 4.693, 9.474], [2.525, 0.238, 9.329], [2.556, 7.418, 8.659], [1.745, 1.919, 11.579], [7.094, 1.36, 12.777], [2.048, 0.667, 7.832], [3.734, 3.728, 5.898], [1.442, 9.59, 9.828], [0.396, 8.59, 7.614], [4.088, 7.032, 8.309], [5.14, 9.681, 6.78], [4.251, 5.845, 7.221], [2.535, 1.356, 12.91], [5.862, 6.951, 16.055], [7.772, 3.972, 12.474], [0.089, 7.4, 9.807], [0.908, 5.783, 11.526], [7.866, 5.01, 7.51], [4.957, 4.532, 6.583], [5.914, 10.472, 7.981], [8.161, 0.049, 9.351], [1.022, 4.642, 8.472], [4.654, 8.32, 7.519], [6.253, 1.659, 10.334], [6.274, 8.935, 10.104], [7.579, 8.41, 7.81], [7.849, 2.363, 8.249], [8.287, 2.418, 12.53], [9.134, 9.117, 5.738], [0.413, 1.098, 11.575], [1.551, 3.405, 7.56], [7.106, 4.33, 9.883], [1.189, 8.236, 8.963], [5.026, 10.487, 11.934], [10.182, 5.994, 10.506], [4.353, 8.015, 11.552], [7.139, 3.821, 8.329], [3.585, 5.506, 11.659], [9.204, 5.132, 5.366], [2.194, 4.921, 11.116], [6.347, 9.361, 5.704], [3.873, 10.435, 6.107], [2.279, 4.902, 9.476], [4.879, 9.358, 10.814], [7.524, 7.031, 5.623], [6.155, 5.926, 11.803], [2.586, 1.554, 10.219], [2.306, 0.413, 6.248], [3.889, 9.909, 9.637], [7.704, 5.474, 5.961], [7.001, 9.549, 8.804], [0.225, 5.644, 5.754], [2.143, 3.384, 6.018], [7.676, 8.526, 6.185], [5.615, 3.677, 7.8], [6.231, 4.824, 5.554], [2.024, 1.841, 5.515], [4.916, 6.516, 9.572], [8.712, 2.168, 10.946], [0.423, 7.21, 5.298], [0.58, 5.734, 7.348], [1.295, 9.807, 5.583], [1.266, 4.502, 5.19], [0.193, 8.676, 6.023], [4.766, 6.49, 11.185], [7.437, 5.046, 11.294], [7.794, 1.586, 9.735], [8.704, 6.046, 11.119], [5.753, 1.425, 11.88], [4.764, 2.552, 12.492], [3.636, 2.274, 13.684], [9.191, 6.893, 22.648], [5.662, 0.663, 16.751], [7.441, 9.646, 24.422], [5.694, 8.357, 24.042], [3.767, 0.73, 20.904], [2.195, 4.373, 22.459], [0.388, 1.025, 20.763], [3.945, 1.963, 24.481], [7.523, 5.847, 20.89], [5.567, 10.198, 19.435], [2.982, 8.995, 19.185], [9.197, 3.114, 24.046], [0.442, 0.529, 22.948], [5.699, 4.365, 22.462], [0.447, 1.963, 24.475], [0.439, 6.128, 20.82], [3.208, 5.119, 16.628], [0.898, 5.483, 14.326], [9.192, 8.358, 24.041], [9.41, 7.664, 20.676], [3.938, 9.647, 24.416], [7.442, 7.205, 24.469], [9.237, 2.242, 13.854], [6.382, 2.72, 15.24], [1.625, 3.453, 17.878], [7.597, 8.361, 20.443], [7.443, 5.774, 22.942], [4.34, 9.859, 17.813], [0.552, 8.756, 20.356], [4.302, 1.35, 14.852], [5.674, 8.473, 20.541], [2.573, 5.332, 19.484], [0.586, 5.035, 18.918], [3.94, 7.207, 24.468], [3.943, 4.402, 24.414], [2.047, 0.191, 19.802], [9.891, 7.311, 17.243], [0.438, 9.648, 24.413], [3.941, 5.776, 22.942], [7.803, 4.749, 19.411], [7.471, 0.746, 20.941], [7.447, 1.961, 24.483], [3.943, 0.529, 22.954], [0.444, 4.404, 24.41], [3.492, 3.924, 18.359], [5.697, 9.616, 22.464], [2.194, 6.896, 22.644], [5.697, 3.111, 24.049], [2.196, 1.643, 22.66], [3.527, 8.764, 16.224], [5.692, 6.889, 22.652], [9.246, 6.31, 18.949], [2.19, 9.619, 22.458], [9.195, 4.368, 22.459], [2.196, 3.115, 24.044], [5.696, 1.64, 22.667], [2.17, 7.333, 20.156], [4.563, 2.965, 16.792], [9.194, 1.644, 22.662], [7.444, 0.526, 22.955], [7.236, 2.92, 19.88], [4.652, 3.12, 19.669], [8.893, 0.786, 18.603], [2.192, 8.359, 24.038], [1.076, 7.084, 18.359], [5.609, 1.564, 20.366], [0.442, 5.778, 22.937], [7.447, 4.402, 24.417], [9.187, 9.619, 22.462], [9.062, 1.847, 20.347], [1.544, 4.263, 15.894], [0.443, 7.208, 24.464], [0.042, 0.158, 14.362], [3.137, 3.646, 14.33], [10.176, 1.502, 14.892], [1.435, 7.737, 15.305], [3.011, 8.136, 14.941], [0.36, 6.902, 14.415], [9.639, 3.697, 19.528], [0.817, 0.617, 18.028], [7.841, 7.642, 17.352], [6.51, 5.562, 18.005], [2.877, 9.172, 13.843], [5.328, 1.912, 15.952], [9.794, 9.378, 17.15], [1.058, 9.629, 12.584], [6.458, 7.038, 17.44], [9.916, 0.326, 17.575], [4.088, 7.234, 20.818], [9.59, 7.038, 15.233], [5.543, 7.882, 18.379], [0.16, 7.591, 13.091], [0.08, 5.251, 16.904], [3.672, 6.883, 14.442], [0.793, 2.476, 15.159], [5.004, 5.025, 15.178], [9.459, 1.256, 16.282], [3.286, 0.882, 18.327]]}, "run_times": ["melt and quench of 2 cells with the learned potential PET-MAD, 64 runs (170 atoms): 2,454 to 5,757 s each on 4 vCPUs (AMD EPYC, Intel Xeon).", "r²SCAN relaxation, 128 runs (170 atoms): 108 to 1,222 s each on 16 vCPUs (AMD EPYC, Intel Xeon).", "HSE06 single point, 4 runs (170 atoms): 408 to 921 s each on 16 vCPUs (AMD EPYC, Intel Xeon)."]}